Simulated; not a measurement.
{"formula": "SrCa6Ag2", "space_group": "C2/m", "property": "surface energy and work function", "of": {"face": "(0 0 1)", "terminations": ["Sr, with Ca at 1.66 Å beneath it as cut", "Ca, with Ca at 1.74 Å and Ag at 1.85 Å beneath it as cut"]}, "method": {"name": "r²SCAN on a slab", "program": "dft", "known_error": "In our r²SCAN tests, work functions were 0.2 eV too low on average and up to 0.7 (37 faces of 16 crystals), and five elements' mean surface energies within 21% of measurement; compounds' are untested."}, "notes": ["The surface stress is rough: in our test on one face of a metal, it went from 0.8 to 1.9 N/m with the mesh and the thickness.", "The cut breaks 18.0 Sr–Ca (3.99 to 4.08 Å), 7.2 Ca–Ca (3.99 Å) and 3.6 Sr–Ag (3.84 Å) bonds per nm², for the two new faces together.", "The slab's two sides differ, so its energy and stress are their means, and any pair of numbers is in the order of the terminations.", "The slab is bare and stoichiometric. A learned potential (PET-OMat) chose its cut and starting positions, from which r²SCAN relaxed it, with its middle held. A reconstruction may have been missed, and no other thickness was tried."], "structure": {"cell": {"a": 13.42, "b": 4.132, "c": 12.413, "beta": 106.47}, "sites": [["Sr", "2a", 0, 0, 0], ["Ca", "4i", 0.1552, 0, 0.5501], ["Ca", "4i", 0.2412, 0, 0.8603], ["Ca", "4i", 0.485, 0, 0.7139], ["Ag", "4i", 0.1915, 0, 0.2954]], "relaxed_in": "r²SCAN", "starting_structure": "a calculated one from the Alexandria database", "slab": {"atoms": 9, "thickness_A": 11.9, "surface_cell": {"a": 4.13, "b": 7.02, "gamma": 107.1}}}, "values": {"mean_surface_energy_J_per_m2": 0.5, "work_function_eV": [2.59, 2.74], "mean_tensile_surface_stress_averaged_over_directions_N_per_m": 0.3, "outer_atoms_move_out_from_slab_middle_A": [{"Sr": -0.1}, {"Ca": -0.07}]}, "ground_state": {"method": "r²SCAN", "program": "dft", "energy_above_hull_meV_per_atom": 17, "magnetic_order": "none"}, "notes_on_the_results": {"notes": ["Another cut of this face gives 0.49 J/m²."]}, "run_times": {"this_property": ["The learned potential PET-OMat, first guess at the structure, which DFT may not use (9 atoms): 9 s on 4 vCPUs (AMD EPYC).", "The learned potential PET-OMat, screening and relaxations of candidate slabs, 3 runs (at most 112 atoms): from 24 s (1 face) to 6.0 min (16 faces) on 16 vCPUs (AMD EPYC), summing to 7.3 min.", "r²SCAN relaxation in a fixed cell, 5 runs (cell with vacuum): from 20 s (18 atoms, 27 k-points, 4 steps) to 2.1 min (45 atoms, 9 k-points, 4 steps) on 16 vCPUs, summing to 6.3 min.", "r²SCAN single point, 9 runs: from 26 s (18 atoms, 70 k-points, cell with vacuum) to 3.5 min (18 atoms, 420 k-points) on 16 vCPUs, summing to 13 min.", "Together these used 7.0 vCPU-hours.", "These runs were for 5 cuts of its faces together."]}}